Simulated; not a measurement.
{"formula": "Rb3H6TeO6Cl3", "space_group": "R-3c", "property": "electronic permittivity and Born charges", "method": {"name": "HSE06 perturbation theory, with the ions held, on the structure from r²SCAN", "program": "dft", "known_error": "In our tests of HSE06 on 19 crystals without moments, the electronic permittivity was typically 2% from the measured one, and at worst 35% too low, but no tested crystal was molecular or hydrogen-bonded."}, "notes": ["The indices and the reflectance, at normal incidence, hold well below the gap and above the vibrations, and the polarisability is by Clausius and Mossotti's relation. A single permittivity is a mean over directions, and the single index and the reflectance follow from the mean electronic permittivity. The principal indices are listed lowest first, and the birefringence is their spread.", "Tensors have x along a and y in the plane of a and b, and a Born tensor is that of the atom at its site's listed position, with a row for each direction of the field.", "The structure's stability wasn't tested in HSE06.", "The values leave out spin–orbit coupling.", "The remaining notes are on the crystal's structure and ground state.", "The gap in r²SCAN is typically 20 to 30% too narrow, by our tests."], "values": {"electronic_permittivity": 2.37, "refractive_index": 1.54, "principal_refractive_indices": [1.531, 1.545, 1.545], "birefringence": 0.013, "reflectance_below_the_gap": 0.045, "electronic_polarisability_Å3_per_formula_unit": 24.3, "electronic_permittivity_tensor": [[2.39, 0, 0], [0, 2.39, 0], [0, 0, 2.34]], "born_charges_e": [{"site": "Rb", "mean": 1.23, "tensor": [[1.22, 0, 0], [0, 1.38, 0.01], [0, 0.01, 1.1]]}, {"site": "H", "mean": 0.58, "tensor": [[0.6, -0.27, 0.26], [-0.48, 0.55, -0.3], [0.43, -0.23, 0.59]]}, {"site": "Te", "mean": 4.32, "tensor": [[4.13, 0.4, 0], [-0.4, 4.13, 0], [0, 0, 4.7]]}, {"site": "Cl", "mean": -1.19, "tensor": [[-1.43, 0, 0], [0, -1.0, -0.04], [0, 0.06, -1.14]]}, {"site": "O", "mean": -1.32, "tensor": [[-1.14, -0.1, 0.11], [-0.13, -1.47, 0.45], [0.18, 0.43, -1.36]]}]}, "structure": {"cell": {"a": 14.614, "c": 10.533}, "sites": [["Rb", "18e", 0.4539, 0, 0.25], ["H", "36f", 0.0599, 0.1459, 0.3469], ["Te", "6b", 0, 0, 0], ["Cl", "18e", 0.2349, 0, 0.25], ["O", "36f", 0.022, 0.1197, 0.8995]], "relaxed_in": "r²SCAN", "starting_structure": "a calculated one from the Materials Project"}, "ground_state": {"method": "r²SCAN", "program": "dft", "energy_above_hull_meV_per_atom": 0, "magnetic_order": "none"}, "run_times": {"this_property": ["HSE06 single point (38 atoms, 4 k-points): 16 s on 16 vCPUs (AMD EPYC).", "HSE06 DFPT permittivity and Born charges with their ground state (38 atoms, 4 k-points, further k-points of its own for the field's response): 71 s on 16 vCPUs (AMD EPYC).", "Together these used 23 vCPU-minutes."]}}